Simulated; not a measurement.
{"formula": "Cu2CdSiSe3S", "space_group": "Cm", "property": "point defect", "of": {"defect": "Se vacancy", "site": ["Se", "2a", 0.6423, 0, 0.2172]}, "method": {"name": "r²SCAN supercell at one k-point, searched from several starting structures in PBEsol, corrected for its size, and set against HSE06's band edges", "program": "VASP 6.6.1, with our DFT code for the band edges and the permittivity, and pydefect 0.10.1 for the correction", "known_error": "Seven anion vacancies' levels were 0.6 eV from measured ones on average; formation energies were 0.5 eV off for Schottky and Frenkel pairs, nearly all in halides, and a like calculation of neutral oxygen vacancies was 0.8 eV off."}, "notes": ["The remaining notes are on the crystal's structure and ground state.", "r²SCAN puts Cu's and Ag's filled d levels too high, so such a compound's gap is typically 0.6 to 1.1 eV too narrow, and can close."], "caution": "Some of these results are doubtful; see the notes after them.", "structure": {"cell": {"a": 7.996, "b": 8.022, "c": 6.658, "beta": 126.3}, "sites": [["Cu", "4b", 0, 0.2357, 0], ["Cd", "2a", 0.4883, 0, 0.4791], ["Si", "2a", 0.9994, 0, 0.4806], ["Se", "2a", 0.6423, 0, 0.2172], ["Se", "4b", 0.1274, 0.2235, 0.7484], ["S", "2a", 0.0897, 0, 0.2321]], "relaxed_in": "r²SCAN", "starting_structure": "a calculated one from the Open Quantum Materials Database"}, "values": {"host_band_gap_eV": 1.67, "stable_charges": [2, 0, -1], "transition_levels": [{"charges": "+2/0", "above_valence_band_eV": 0.3, "below_conduction_band_eV": 1.38}, {"charges": "0/-1", "above_valence_band_eV": 1.54, "below_conduction_band_eV": 0.14}], "formation_energy_with_fermi_level_at_valence_band_top_eV": {"+2": 1.4, "+1": 2.23, "0": 2.0, "-1": 3.54, "-2": 5.33}, "formation_energy_with_fermi_level_in_mid_gap_eV": 2.0, "growth_for_these_energies": {"favours_the_defect": "most", "chemical_potentials_from_elements_at_0_K_eV": {"Se": -0.63}, "in_equilibrium_with": ["the phases into which the crystal would decompose, in its place", "solid CdSe from the Materials Project", "solid Cu₄Si from our own calculations", "solid Cd₄SiSe₆ from the Materials Project", "solid Cu₂CdSiSe₄ from the Materials Project"]}, "unpaired_electrons": {"+2": 0, "0": 0, "-1": 1}}, "ground_state": {"method": "r²SCAN", "program": "our DFT code", "energy_above_hull_meV_per_atom": 7, "magnetic_order": "none"}, "notes_on_the_results": {"notes": ["Charges from +2 to −2 were calculated, in a supercell of 48 atoms whose images lie 10.4 Å apart. There, at one mean-value k-point, away from Γ, VASP relaxed 16 defect structures with PBEsol, and then, with r²SCAN, the best at each charge that the defect held. A relaxation stops, often at its first step in the second functional, once it is predicted to gain under 4 meV more in the first or 8 meV in the second, and that gain is counted. One that runs out of steps may have up to 50 meV left. The size correction (after Kumagai and Oba) uses a static permittivity of 10.1 to 11.2 by axis. Of two sites it is on the one that is lowest at a charge of +2, by 0.04 eV in PBEsol. Its other charges were started only there, and on another site its levels may differ.", "Aligned by the mean electrostatic potential, HSE06's valence-band top lies 0.62 eV below r²SCAN's, and its conduction-band bottom 0.14 eV above r²SCAN's, whose gap is 0.92 eV with the supercell's settings. Unless it is said below, a deep level stays put while those edges move, so its depth changes by that edge's shift.", "The level (+2/0) takes more than one electron at once (negative U), and there the charge +1 lies 0.53 eV higher.", "At a charge of +2, its nearest Si (at first 2.30 Å away) moves about 0.65 Å outwards, its 2 nearest Cu (at first 2.44 Å away) move about 0.65 Å outwards, and its nearest Cd (at first 2.66 Å away) moves about 0.65 Å outwards. At a charge of 0, one Cd atom nearby moves 1.3 Å towards the site, and then has 1 Si at 2.63 Å and 2 Se at 2.76 Å. At a charge of −1, with one unpaired electron and 45% of the atoms' spin on one Cd and one Si, one Cd atom nearby moves 2.0 Å towards the site, and then has 1 Si at 2.71 Å and 2 Cu at 2.82 to 2.87 Å.", "These energies put the crystal 7 meV per atom above its competing phases of other formulas, which is within the functional's error, so it is taken as level with them, which narrows the chemical potentials' range or fixes them.", "That near the valence-band top, and at so high a charge, (+2/0) may not lie in the gap at all, given the error of the correction for the cell's size.", "At a charge of −2, where it isn't stable, the last carriers may be the band's own, which only so small a cell holds near the defect. The level (+2/0) lies inside r²SCAN's own valence band, and would leave the gap if it moved with that edge to HSE06's. The level (0/−1) lies inside r²SCAN's own conduction band, and would leave the gap if it moved with that edge to HSE06's. Only the nearest neighbours are listed, so longer bonds may be left out."]}, "run_times": {"this_property": ["Our DFT code, r²SCAN single point (8 atoms, 60 k-points): 9 s on 4 vCPUs (AMD EPYC).", "Our DFT code, HSE06 single point with band energies (8 atoms, 100 k-points, bands at 2 k-points): 2.0 min on 16 vCPUs (Intel Xeon).", "Our DFT code, r²SCAN single point with band energies (8 atoms, 5×5×5 k-mesh, bands at 4 k-points): 28 s on 4 vCPUs (Intel Xeon).", "Our DFT code, r²SCAN DFPT Γ-point phonons, permittivity and Born charges with their ground state (8 atoms, 128 k-points, 432-point k-mesh for the density and further k-points of its own for the field's response): 2.2 min on 16 vCPUs (AMD EPYC).", "pydefect, finite-size charge corrections, 16 runs: 2 s each on 4 vCPUs (Intel Xeon), summing to 32 s.", "Its runs, timed or not, include those on the perfect crystal, and any on an element, but not those behind its hull of competing phases."]}}